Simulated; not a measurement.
{"formula": "Ba2GaSe4", "space_group": "P2_1/c", "property": "relaxed structure and ground state", "method": {"name": "PBE+D3", "program": "dft", "in_general": "The crystal is relaxed with density functional theory in a plane-wave PAW code, using PBE+D3, with spin. That is PBE, a GGA functional, with the D3(BJ) correction for dispersion forces. DFT starts from a learned potential's guess (PET-MAD or PET-OMat) where that lies near the starting structure, and from the starting structure too where the guess goes far. A few collinear magnetic orders are tried wherever a moment survives, and the relaxation keeps the starting symmetry unless such an order lowers it. All this is at 0 K, for perfectly ordered crystals, without zero-point energy, spin–orbit coupling or a Hubbard U."}, "structure": {"cell": {"a": 13.17, "b": 6.407, "c": 20.568, "beta": 104.61}, "sites": [["Ba", "4e", 0.0262, 0.2318, 0.1872], ["Ba", "4e", 0.1184, 0.2376, 0.4614], ["Ba", "4e", 0.3531, 0.7431, 0.4505], ["Ba", "4e", 0.3911, 0.2348, 0.282], ["Ga", "4e", 0.1973, 0.6805, 0.6005], ["Ga", "4e", 0.3877, 0.1735, 0.598], ["Se", "4e", 0.0817, 0.7265, 0.1671], ["Se", "4e", 0.1081, 0.7363, 0.4818], ["Se", "4e", 0.1866, 0.0473, 0.3246], ["Se", "4e", 0.188, 0.0764, 0.8242], ["Se", "4e", 0.2273, 0.1974, 0.1254], ["Se", "4e", 0.3764, 0.7036, 0.1154], ["Se", "4e", 0.3846, 0.2455, 0.4838], ["Se", "4e", 0.454, 0.7354, 0.3199]], "relaxed_in": "PBE+D3", "starting_structure": "a calculated one from the Materials Project", "before_relaxation": {"space_group": "P2_1/c", "cell": {"a": 13.436, "b": 6.541, "c": 21.035, "beta": 104.29}, "sites": [["Ba", "4e", 0.0275, 0.2315, 0.1876], ["Ba", "4e", 0.1184, 0.2372, 0.462], ["Ba", "4e", 0.3542, 0.7432, 0.4515], ["Ba", "4e", 0.3932, 0.235, 0.2838], ["Ga", "4e", 0.1965, 0.6831, 0.5998], ["Ga", "4e", 0.3849, 0.1769, 0.5982], ["Se", "4e", 0.0793, 0.7272, 0.1644], ["Se", "4e", 0.1108, 0.735, 0.4827], ["Se", "4e", 0.1867, 0.0503, 0.3258], ["Se", "4e", 0.1879, 0.0802, 0.8251], ["Se", "4e", 0.2286, 0.1868, 0.1258], ["Se", "4e", 0.3726, 0.693, 0.1157], ["Se", "4e", 0.3837, 0.2453, 0.4857], ["Se", "4e", 0.4579, 0.7362, 0.3218]]}}, "values": {"volume_Å3_per_atom": 29.99, "density_g_per_cm3": 5.22, "formation_energy_eV_per_atom": -1.469, "band_gap_eV": 1.01, "least_direct_gap_eV": 1.01, "magnetic_order": "none"}, "notes_on_the_results": {"notes": ["Relaxed Ba₂GaSe₄: space group P2_1/c, 56 atoms in the primitive cell, 29.99 Å³ per atom, 5.22 g/cm³", "Neighbours: Ba1 has 9 Se at 3.22 to 3.63 Å. Ba2 has 8 Se at 3.23 to 3.47 Å. Ba3 has 8 Se at 3.27 to 3.58 Å [BaSe₈ triangular dodecahedron]. Ba4 has 8 Se (7 at 3.25 to 3.40 and 1 at 4.17 Å) and 1 Ga at 3.82 Å [1 more Se at 4.52 Å]. Ga1 and Ga2 have 4 Se at 2.37 to 2.49 Å [GaSe₄ tetrahedron, angles 100 to 127°]. Se1 and Se8 have 1 Ga at 2.37 to 2.40 Å and 4 Ba at 3.23 to 3.63 Å. Se2 has 1 Ga at 2.45 Å and 5 Ba at 3.23 to 3.48 Å. Se3 and Se4 have 1 Se at 2.41 Å and 5 Ba at 3.25 to 3.58 Å. Se5 has 2 Ga at 2.46 and 2.49 Å (112° apart) and 3 Ba (1 at 3.22, 1 at 3.34 and 1 at 3.40 Å). Se6 has 2 Ga at 2.42 and 2.45 Å (112° apart) and 2 Ba at 3.26 and 3.35 Å. Se7 has 1 Ga at 2.38 Å and 5 Ba (4 at 3.27 to 3.42 and 1 at 4.17 Å).", "Formation energy: −1.469 eV per atom, from bcc Ba (space group Im-3m), α-Ga (space group Cmce) and trigonal Se (space group P3_121).", "Magnetism: no moments survive from a start with parallel spins.", "Band gap (PBE+D3): 1.01 eV, direct, at the zone-boundary point k = (0, 0.5, 0). Here k is in the reciprocal axes of the conventional cell."]}, "run_times": {"this_calculation": ["The learned potential PET-MAD, first guess at the structure, which DFT may not use (56 atoms): 14 s on 4 vCPUs (AMD EPYC).", "PBE+D3 single point, 2 runs (56 atoms): 28 s (24 k-points) and 39 s (8 k-points, spin-polarised) on 16 vCPUs.", "PBE+D3 relaxation (56 atoms, 8 k-points, 6 steps): 42 s on 16 vCPUs (Intel Xeon).", "PBE+D3 single point with band energies, 3 runs (56 atoms, 8 k-points): from 31 s (bands at 9 k-points) to 94 s (bands at 33 k-points) on 16 vCPUs, summing to 3.1 min.", "s-dftd3, D3 dispersion energies at several volumes (56 atoms): 1 s on 4 vCPUs (AMD EPYC).", "Together these used 80 vCPU-minutes."]}}